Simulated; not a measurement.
{"material": "amorphous SiO₂/largely crystalline HfO₂ with an oxide layer of 75% Lu and 25% Ge", "family": "dipole layers between amorphous silica and largely crystalline hafnia", "design": {"dopant": "Ge", "codopant": "Lu", "share": 75}, "added_cations_1e14_per_cm2": {"Ge": 1.81, "Lu": 5.44}, "method": "Learned potentials made this structure. NEP89 quenched the two films, and PET-MAD relaxed them, and then, with every mass set to 25 u, melted the middle of the stack at 5000 K, held it at 3200 K for 4.5 ps, cooled it to 1400 K in 9 ps and then to 100 K, and relaxed it. r²SCAN at 500 eV (PAW, Γ point, dipole correction) then relaxed it for up to 12 steps, towards 0.12 eV/Å. Atoms tagged 0 stayed where the potentials put them, and those tagged 2 moved as one body. The undoped stacks' and crystalline oxides' values were calculated beforehand in the DFT code, with the same PAW files. A threshold shift is the vacuum step of a blank, which is the same stack with a layer of HfO₂, less this stack's.", "check_against_measurements": "This method missed its check: for six elements, differences between mean shifts were 0.32 V off, where 0.25 was allowed and predicting no change gives 0.44. That supports a large change's direction, and not its size. The other quantities are unchecked. No measured shift was compared for Ge. No measured shift was compared for Lu.", "limits": "There is no silicon channel, gate metal or fixed charge, and the layer was put at the interface by hand. The potentials have no explicit long-range electrostatics. PET-MAD's energies favour large dipoles more than r²SCAN's do, so it probably exaggerates differences between layers. The slab's free faces can set its gap. The melt's height is fixed by an assumed volume for each oxide, which the added thickness mostly repeats.", "note": "This is one small glass. Its step scatters from glass to glass by 0.6 to 1.2 V, depending on the layer, so only the mean of many is a prediction. A state's shares are as the DFT code divides it among the atoms, and another division would give other shares.", "zero_of_the_shifts": "The blank only adds HfO₂ to HfO₂, which should shift nothing, yet its vacuum step lies 0.26 ± 0.05 V from that of the stack with no layer, for an unknown cause. So the zero of these shifts is unsure by about that much, and those from the blank were mostly more negative than the measured ones. This layer's mean shift is negative from the blank and positive from the stack with no layer, so the calculation doesn't show which way it moves a threshold.", "threshold_shift_of_all_cells_V": {"mean": -0.256, "standard_error": 0.082, "cells": 127, "mean_from_the_stack_with_no_layer": 0.015}, "r2SCAN": {"vacuum_step_hafnia_less_silica_eV": -0.833, "slab_gap_eV": 3.91, "highest_filled_state_shares": {"O": 0.95, "Si": 0.0, "Hf": 0.05, "Lu": 0.0, "Ge": 0.0}, "lowest_empty_state_shares": {"O": 0.49, "Si": 0.01, "Hf": 0.41, "Lu": 0.05, "Ge": 0.03}, "threshold_shift_V": -1.111, "largest_force_left_eV_per_angstrom": 0.099, "dopants": {"Ge": {"effective_coordination_number": 3.98, "oxygen_bond_angstrom": 1.747, "share_of_its_oxygens_on_Si": 0.5, "share_of_its_oxygens_on_Hf": 0.38}, "Lu": {"effective_coordination_number": 5.36, "oxygen_bond_angstrom": 2.218, "share_of_its_oxygens_on_Si": 0.43, "share_of_its_oxygens_on_Hf": 0.64}}, "Si_O_Si_bridges": 40, "oxygens_on_one_Si": 16, "O_O_bonds": 0}, "structure_from_the_learned_potentials": {"cell_angstrom": [10.5, 10.5, 29.0], "elements": "O O O O O Si Si O Si Si Si Si O O O O O O Si O O O Si O Si Si O Si Si O O O O O O Si O O O O Si O O O O Si Si Si O O O Si Si Si O O O O O O O Si O O O Si O O Si Si O O Hf Hf O Hf Hf O Hf O O O O O Hf O O O O Hf O O Hf Hf Hf Hf Hf O Hf O O Hf Hf O O O O O O O O Hf O O Hf O Hf O O O O O Hf O O Hf O O O O O Hf O O O O Hf O Hf O O O Hf O Lu O O O O Ge O Lu Ge O O Lu O O Lu O O O Lu O Lu", "tags": "111000101010110100111100010011000101110011101011010100111101110001110000212121122211121111122121111122212111222222222221211111122122211121121222111111111111111111111", "positions_angstrom": [[7.42, 0.829, 9.627], [1.032, 7.93, 9.45], [8.953, 4.888, 12.862], [3.056, 2.138, 5.247], [9.836, 2.84, 7.54], [6.588, 8.017, 8.497], [7.896, 4.991, 14.078], [6.633, 6.939, 7.293], [2.614, 8.24, 9.194], [5.746, 5.693, 6.805], [8.993, 4.824, 11.218], [9.728, 3.36, 5.986], [10.11, 3.682, 10.914], [3.5, 9.981, 12.765], [7.892, 8.933, 8.342], [9.148, 9.574, 10.501], [4.562, 0.267, 6.414], [6.863, 2.815, 7.48], [5.752, 7.082, 11.483], [1.719, 2.598, 12.0], [5.512, 2.688, 9.821], [6.266, 7.435, 9.988], [1.737, 2.535, 6.081], [1.404, 1.349, 7.157], [3.181, 6.99, 6.66], [0.586, 6.405, 9.866], [0.522, 5.616, 8.489], [4.098, 9.515, 7.281], [9.875, 8.24, 14.688], [5.618, 8.436, 12.428], [2.936, 9.624, 8.433], [5.341, 8.984, 8.17], [10.031, 4.957, 6.111], [8.488, 8.491, 15.651], [1.696, 6.51, 6.259], [0.358, 2.296, 11.156], [3.3, 8.443, 10.648], [0.38, 8.93, 15.766], [3.284, 7.019, 8.295], [5.412, 4.876, 8.166], [5.092, 10.018, 12.499], [0.593, 1.651, 9.668], [7.611, 4.433, 10.556], [1.871, 3.975, 6.849], [4.057, 2.939, 13.122], [6.883, 3.196, 5.885], [2.776, 6.132, 12.024], [2.495, 3.34, 13.23], [3.531, 8.483, 6.158], [2.466, 4.98, 13.099], [0.426, 2.668, 5.125], [2.55, 8.923, 12.026], [5.512, 3.273, 8.28], [0.095, 1.511, 8.113], [9.703, 6.226, 10.673], [6.693, 6.129, 12.306], [1.842, 5.859, 10.746], [1.172, 9.635, 11.719], [6.562, 4.777, 5.756], [5.35, 0.189, 11.057], [7.326, 6.374, 14.742], [8.494, 10.203, 9.144], [9.449, 0.382, 8.015], [4.343, 6.039, 6.08], [8.344, 2.953, 5.278], [6.32, 1.437, 10.642], [4.36, 6.097, 11.514], [5.822, 0.021, 13.858], [0.892, 5.282, 6.951], [4.426, 1.811, 6.038], [4.299, 2.592, 7.461], [5.72, 2.302, 5.19], [7.491, 1.822, 23.445], [0.556, 0.286, 19.533], [2.238, 0.678, 23.864], [1.081, 7.562, 17.632], [3.99, 1.828, 23.444], [5.987, 9.864, 20.118], [8.018, 6.402, 16.725], [2.235, 5.932, 23.872], [0.488, 3.081, 21.866], [9.238, 8.371, 23.814], [5.702, 4.975, 20.259], [2.816, 8.521, 17.266], [3.301, 1.839, 20.128], [5.743, 0.678, 23.868], [2.037, 6.164, 16.155], [2.716, 0.394, 15.596], [1.93, 6.362, 18.995], [7.471, 0.889, 19.77], [9.211, 0.019, 20.317], [0.486, 5.607, 22.058], [3.986, 7.082, 23.442], [0.538, 5.114, 15.515], [9.239, 9.739, 22.336], [4.98, 3.015, 17.656], [7.543, 5.575, 19.705], [8.466, 2.272, 18.848], [9.481, 10.137, 16.859], [9.282, 4.789, 20.179], [9.236, 5.93, 23.875], [0.488, 1.824, 23.445], [5.74, 9.743, 22.339], [5.317, 2.017, 19.448], [5.738, 5.934, 23.872], [4.305, 4.904, 17.942], [6.474, 2.508, 16.456], [7.694, 7.29, 18.724], [7.491, 0.356, 22.047], [5.738, 3.12, 23.819], [9.239, 3.116, 23.828], [2.237, 9.745, 22.336], [2.235, 8.373, 23.808], [0.487, 8.333, 21.855], [7.489, 7.079, 23.444], [0.487, 0.36, 22.05], [9.238, 4.489, 22.353], [7.498, 3.079, 21.866], [5.734, 8.374, 23.814], [10.275, 6.717, 14.436], [3.989, 8.334, 21.856], [8.984, 1.128, 15.788], [2.019, 2.078, 16.44], [2.6, 4.202, 20.24], [10.042, 6.29, 17.111], [6.152, 8.801, 18.432], [0.059, 9.028, 18.477], [7.493, 8.328, 21.858], [3.987, 5.606, 22.059], [4.677, 7.408, 18.854], [3.992, 0.36, 22.052], [5.738, 4.494, 22.35], [2.24, 3.119, 23.82], [7.749, 10.15, 18.09], [2.416, 10.428, 20.206], [1.245, 2.14, 19.706], [0.486, 7.081, 23.442], [7.464, 4.82, 17.834], [3.839, 5.815, 19.727], [9.237, 0.673, 23.866], [6.202, 7.446, 16.672], [7.49, 5.606, 22.058], [2.235, 4.492, 22.348], [3.99, 3.082, 21.862], [0.659, 4.148, 19.292], [8.847, 4.587, 15.43], [6.684, 2.124, 12.027], [4.264, 8.289, 15.088], [5.165, 9.979, 17.03], [10.008, 10.016, 11.941], [2.407, 7.508, 12.806], [4.07, 6.748, 16.736], [3.678, 9.594, 16.164], [0.564, 0.845, 17.511], [9.477, 9.096, 13.332], [5.567, 2.178, 14.499], [1.587, 3.252, 14.646], [9.959, 1.251, 12.058], [5.946, 4.134, 11.807], [6.67, 3.946, 13.911], [0.599, 3.681, 17.081], [3.17, 2.092, 18.122], [8.519, 2.862, 16.856], [3.951, 2.788, 15.911], [6.38, 8.413, 14.72]]}, "structure_after_r2SCAN": {"cell_angstrom": [10.5, 10.5, 29.0], "elements": "O O O O O Si Si O Si Si Si Si O O O O O O Si O O O Si O Si Si O Si Si O O O O O O Si O O O O Si O O O O Si Si Si O O O Si Si Si O O O O O O O Si O O O Si O O Si Si O O Hf Hf O Hf Hf O Hf O O O O O Hf O O O O Hf O O Hf Hf Hf Hf Hf O Hf O O Hf Hf O O O O O O O O Hf O O Hf O Hf O O O O O Hf O O Hf O O O O O Hf O O O O Hf O Hf O O O Hf O Lu O O O O Ge O Lu Ge O O Lu O O Lu O O O Lu O Lu", "tags": "111000101010110100111100010011000101110011101011010100111101110001110000212121122211121111122121111122212111222222222221211111122122211121121222111111111111111111111", "positions_angstrom": [[7.455, 0.839, 9.612], [1.056, 7.963, 9.441], [9.164, 4.854, 12.718], [3.056, 2.138, 5.247], [9.836, 2.84, 7.54], [6.588, 8.017, 8.497], [8.179, 4.998, 13.97], [6.633, 6.939, 7.293], [2.639, 8.246, 9.194], [5.746, 5.693, 6.805], [9.106, 4.814, 11.087], [9.728, 3.36, 5.986], [10.275, 3.73, 10.756], [3.639, 9.966, 12.757], [7.892, 8.933, 8.342], [9.212, 9.622, 10.494], [4.562, 0.267, 6.414], [6.863, 2.815, 7.48], [5.818, 7.086, 11.461], [1.877, 2.645, 11.865], [5.542, 2.689, 9.814], [6.267, 7.401, 9.949], [1.737, 2.535, 6.081], [1.404, 1.349, 7.157], [3.181, 6.99, 6.66], [0.627, 6.437, 9.845], [0.522, 5.616, 8.489], [4.098, 9.515, 7.281], [10.222, 8.245, 14.555], [5.792, 8.457, 12.356], [2.936, 9.624, 8.433], [5.341, 8.984, 8.17], [10.031, 4.957, 6.111], [8.903, 8.481, 15.601], [1.696, 6.51, 6.259], [0.478, 2.34, 11.089], [3.37, 8.442, 10.626], [0.797, 8.957, 15.54], [3.284, 7.019, 8.295], [5.412, 4.876, 8.166], [5.224, 10.004, 12.466], [0.65, 1.614, 9.638], [7.728, 4.376, 10.456], [1.871, 3.975, 6.849], [4.253, 3.083, 12.94], [6.883, 3.196, 5.885], [2.811, 6.192, 12.009], [2.678, 3.368, 13.087], [3.531, 8.483, 6.158], [2.461, 5.02, 13.072], [0.426, 2.668, 5.125], [2.642, 8.976, 11.993], [5.512, 3.273, 8.28], [0.095, 1.511, 8.113], [9.728, 6.273, 10.609], [6.814, 6.134, 12.2], [1.9, 5.907, 10.715], [1.311, 9.76, 11.64], [6.562, 4.777, 5.756], [5.395, 0.202, 11.021], [7.709, 6.437, 14.568], [8.51, 10.199, 9.14], [9.449, 0.382, 8.015], [4.343, 6.039, 6.08], [8.344, 2.953, 5.278], [6.363, 1.449, 10.626], [4.406, 6.142, 11.562], [6.034, 0.033, 13.758], [0.892, 5.282, 6.951], [4.426, 1.811, 6.038], [4.299, 2.592, 7.461], [5.72, 2.302, 5.19], [8.071, 1.878, 23.281], [1.124, 0.32, 19.362], [2.818, 0.734, 23.7], [1.529, 7.541, 17.472], [4.57, 1.885, 23.281], [6.517, 9.898, 19.965], [8.448, 6.406, 16.557], [2.815, 5.988, 23.708], [1.068, 3.138, 21.702], [9.818, 8.428, 23.65], [6.25, 5.025, 20.1], [3.232, 8.546, 17.104], [3.825, 1.935, 19.964], [6.323, 0.734, 23.704], [2.466, 6.169, 15.955], [3.239, 0.461, 15.448], [2.446, 6.343, 18.78], [8.03, 0.869, 19.612], [9.778, 0.05, 20.142], [1.066, 5.663, 21.894], [4.566, 7.138, 23.278], [0.96, 5.138, 15.323], [9.819, 9.796, 22.172], [5.449, 3.052, 17.46], [8.091, 5.577, 19.532], [8.924, 2.279, 18.65], [9.966, 10.136, 16.73], [9.847, 4.842, 20.011], [9.816, 5.986, 23.711], [1.067, 1.881, 23.281], [6.32, 9.799, 22.176], [5.781, 2.068, 19.253], [6.318, 5.99, 23.708], [4.833, 4.95, 17.793], [6.894, 2.474, 16.228], [8.173, 7.289, 18.547], [8.071, 0.413, 21.883], [6.318, 3.176, 23.656], [9.819, 3.173, 23.664], [2.817, 9.802, 22.172], [2.815, 8.429, 23.644], [1.067, 8.389, 21.691], [8.069, 7.135, 23.28], [1.067, 0.416, 21.886], [9.818, 4.545, 22.189], [8.078, 3.136, 21.702], [6.314, 8.43, 23.65], [10.594, 6.72, 14.279], [4.569, 8.39, 21.692], [9.472, 1.108, 15.641], [2.444, 2.111, 16.315], [3.165, 4.213, 20.067], [10.482, 6.291, 16.932], [6.627, 8.813, 18.286], [0.571, 9.043, 18.306], [8.073, 8.385, 21.694], [4.567, 5.662, 21.895], [5.123, 7.463, 18.707], [4.572, 0.416, 21.888], [6.318, 4.55, 22.186], [2.82, 3.175, 23.656], [8.235, 10.134, 17.936], [2.978, 10.51, 20.04], [1.728, 2.19, 19.498], [1.066, 7.137, 23.278], [7.934, 4.808, 17.683], [4.394, 5.838, 19.584], [9.817, 0.729, 23.702], [6.623, 7.446, 16.532], [8.07, 5.662, 21.894], [2.815, 4.548, 22.185], [4.57, 3.138, 21.699], [1.199, 4.217, 19.1], [9.182, 4.602, 15.268], [6.754, 2.13, 12.009], [4.674, 8.287, 14.94], [5.623, 9.954, 16.874], [10.135, 10.094, 11.886], [2.434, 7.572, 12.776], [4.501, 6.768, 16.613], [4.12, 9.607, 16.012], [1.08, 0.843, 17.336], [9.655, 9.102, 13.249], [5.847, 2.214, 14.332], [1.882, 3.163, 14.52], [10.079, 1.331, 12.032], [6.059, 4.173, 11.749], [6.9, 4.023, 13.818], [1.026, 3.715, 16.912], [3.649, 2.165, 17.952], [8.948, 2.855, 16.658], [4.346, 2.925, 15.743], [6.79, 8.468, 14.613]]}, "run_times": ["melt and quench of 2 cells with the learned potential PET-MAD, 64 runs (165 atoms): 2,014 to 6,081 s each on 4 vCPUs (AMD EPYC, Intel Xeon).", "r²SCAN relaxation, 128 runs (165 atoms): 111 to 1,196 s each on 16 vCPUs (AMD EPYC, Intel Xeon).", "HSE06 single point, 4 runs (165 atoms): 721 to 975 s each on 16 vCPUs (AMD EPYC, Intel Xeon)."]}